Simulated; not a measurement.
{"formula": "LiBa2TcH6", "space_group": "P-3m1", "property": "spin–orbit splittings at the band edges", "method": {"name": "r²SCAN with spin–orbit coupling", "program": "dft", "known_error": "In our tests on 11 semiconductors with no atom heavier than tellurium, r²SCAN's split-off energies were typically 5% under the measured ones (in Carrier and Wei, arXiv:cond-mat/0403409), while its gaps are usually too narrow, and its spin splittings have had only one test against measurement (Sakano et al., arXiv:1205.3005)."}, "notes": ["The bands, and so the gap, were made self-consistent with spin–orbit coupling, with no atom moved.", "The crystal has an inversion, which with time reversal keeps every level twofold, so no band's spins are split.", "The remaining notes are on the crystal's structure and ground state.", "The gap in r²SCAN is typically 20 to 30% too narrow, by our tests."], "structure": {"cell": {"a": 5.602, "c": 4.904}, "sites": [["Li", "1a", 0, 0, 0], ["Ba", "2d", "1/3", "2/3", 0.2525], ["Tc", "1b", 0, 0, 0.5], ["H", "6i", 0.1514, 0.8486, 0.719]], "relaxed_in": "r²SCAN", "starting_structure": "a calculated one from the Alexandria database"}, "values": {"r²SCAN_gap_without_the_coupling_eV": 1.7, "r²SCAN_gap_with_the_coupling_eV": 1.68, "valence_top_at": "Γ", "conduction_bottom_at": "M", "valence_spin_splitting_meV": 0, "valence_spin_splitting_coefficient_α_eV_Å": 0, "conduction_spin_splitting_meV": 0, "conduction_spin_splitting_coefficient_α_eV_Å": 0}, "ground_state": {"method": "r²SCAN", "program": "dft", "energy_above_hull_meV_per_atom": 0, "magnetic_order": "none"}, "notes_on_the_results": {"notes": ["Without the coupling, neither edge is a threefold level that lies clear of the other bands, so no split-off energy is given."]}, "run_times": {"this_property": ["r²SCAN+SOC single point with band energies (10 atoms, 80 k-points, with a search for the band edges over many further k-points): 4 s on 16 vCPUs (Intel Xeon)."]}}